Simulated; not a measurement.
{"material": "amorphous Si₅₀Te₅₀", "family": "selector and phase-change alloys", "design": {"base": "Si", "second": "Te", "second_percent": 50, "third": null, "third_percent": 0, "fourth": null, "fourth_percent": 0}, "nominal_atomic_percent": {"Si": 50.0, "Te": 50.0}, "method": "One cell of this glass, which learned potentials quenched from the melt and DFT then relaxed. One cell's values scatter about the glass's. The melts were cooled under a load, which was chosen to bring six trial glasses near their measured densities. So fast a quench leaves more disorder than a real glass has, and the composition may really crystallise or unmix. VASP then calculated the cells in r²SCAN+rVV10 at one k-point, without spin. A cell counts as relaxed if no force is over 0.15 eV/Å. A learned potential proposes how the ions follow a strain or a field, and directions in which it slides are pinned. That can leave one cell's modulus a fifth too high. The moduli are Voigt's averages, an upper bound. Neighbours are counted within 0.4 Å of the sum of their covalent radii but not across four-membered rings, and their means are over the atoms. The mean bond length averages each kind of bond's median. The formation energy is from the elements' crystals and molecules, whose runs had their own cutoff and k-meshes, with no correction. The electrons' responses are plain r²SCAN's. The spectrum is of independent electrons on a finer mesh, with the empty bands raised by HSE06's shift. Tauc's line is fitted where α is 100,000 to 400,000 per cm. The index is at 1550 nm, from that spectrum alone. The index leaves out the defects' absorption, below the Tauc gap or under 0.25 eV in r²SCAN. A nearly gapless cell's index can be a fifth from the others'.", "check_against_measurements": {"summary": "Against measurements on chalcogenide films and glasses, this method's mean error, and its root-mean-square error in a change, were: density 3% low and 4% (32 cases, and 1 with no value); Young's modulus 14% low and 20% (32 cases); index 7% high and 11% (18 cases); dielectric constant κ 4% high and 24% (8 cases, and 2 with no value); Tauc gap 22% low and 29% (27 cases). Over amorphous materials of all sorts, they were 1% high and 2% for 50 bond lengths, and 1% high and 13% for 53 coordination numbers. Between like materials the Tauc gap did no better than predicting no change. There were too few cases to judge dielectric constant κ. No formation energy or thermal conductivity was compared.", "properties": {"density": {"bar": "met", "least_change_taken_as_resolved": "10%"}, "Young's modulus": {"bar": "missed, with an error in a change of 20%, against a bar of 13% and 44% for predicting no change", "least_change_taken_as_resolved": "22%"}, "refractive index": {"bar": "missed, with an error in a change of 11%, against a bar of 3.5% and 22% for predicting no change", "least_change_taken_as_resolved": "13%"}, "mean bond length": {"bar": "missed, with an error in a change of 2.7% among films, against a bar of 2% and 22% for predicting no change", "least_change_taken_as_resolved": "4%"}, "mean coordination number": {"bar": "missed, with an error in a change of 13% (15% among films), against a bar of 10% and 69% for predicting no change", "least_change_taken_as_resolved": "17%"}}, "failed": {"Tauc gap, between like materials": "an error in a change of 29%, against a bar of 9% and 24% for predicting no change"}}, "atoms_in_the_cell": {"Si": 50, "Te": 50}, "density_g_per_cm3": 4.102, "youngs_modulus_gpa": 26.62, "mean_coordination": 3.04, "mean_bond_length_angstrom": 2.489, "formation_energy_ev_per_atom": 0.084, "bulk_modulus_gpa": 19.397, "shear_modulus_gpa": 10.47, "failures": [], "structure_from_the_learned_potential": {"cubic_cell_side_angstrom": 14.589, "positions_angstrom": {"Si": [[3.836, 2.755, 0.444], [0.251, 5.75, 9.76], [11.471, 1.195, 8.172], [9.557, 3.133, 11.085], [5.121, 12.875, 10.829], [4.65, 1.345, 2.09], [5.331, 7.643, 5.232], [4.115, 8.74, 6.913], [1.71, 3.53, 1.074], [0.068, 4.103, 5.241], [9.141, 8.153, 2.3], [3.556, 2.307, 4.001], [5.865, 3.978, 0.685], [4.167, 11.327, 14.23], [2.898, 0.227, 4.886], [8.001, 0.421, 9.025], [12.766, 4.661, 9.699], [10.364, 1.49, 6.132], [12.503, 7.288, 12.128], [9.189, 4.905, 9.615], [10.05, 1.126, 10.02], [6.83, 4.48, 13.196], [12.421, 4.896, 12.018], [1.702, 3.683, 3.47], [14.472, 2.552, 14.488], [7.493, 2.578, 11.968], [11.426, 0.138, 4.497], [6.308, 5.931, 1.917], [4.012, 13.752, 1.563], [12.548, 3.804, 4.307], [0.398, 2.656, 7.077], [0.536, 6.287, 6.074], [8.563, 7.938, 14.583], [10.488, 8.327, 11.347], [10.431, 4.155, 12.994], [8.792, 5.848, 13.329], [2.688, 5.775, 3.062], [12.596, 3.107, 1.169], [11.013, 11.172, 3.884], [5.308, 0.331, 11.939], [8.83, 6.664, 11.122], [1.766, 5.802, 7.999], [4.896, 5.839, 3.815], [4.09, 12.001, 7.283], [13.28, 2.581, 8.715], [13.252, 14.124, 11.869], [13.028, 13.58, 5.778], [7.983, 9.037, 4.249], [14.279, 3.54, 12.404], [13.314, 9.344, 8.738]], "Te": [[3.42, 7.415, 8.93], [4.88, 10.604, 11.938], [10.347, 13.356, 2.692], [9.291, 10.724, 5.631], [8.134, 0.403, 6.477], [2.219, 6.008, 0.595], [12.123, 13.352, 8.098], [0.171, 10.161, 0.454], [13.434, 11.394, 4.703], [7.44, 0.378, 13.237], [2.888, 13.431, 13.894], [3.238, 13.414, 9.23], [1.944, 13.421, 2.996], [13.182, 1.536, 3.204], [6.615, 7.73, 10.761], [3.605, 2.174, 12.536], [11.16, 5.991, 8.396], [9.513, 9.834, 13.165], [1.6, 5.027, 11.793], [11.471, 9.17, 2.406], [0.837, 0.135, 6.526], [2.584, 3.374, 8.071], [1.413, 7.65, 4.151], [10.946, 9.955, 9.429], [5.589, 9.69, 3.773], [7.523, 4.265, 7.962], [10.271, 3.857, 5.346], [12.653, 5.359, 2.309], [0.484, 11.199, 8.818], [7.049, 2.122, 2.029], [14.548, 1.492, 10.7], [14.444, 11.931, 11.516], [5.251, 5.412, 11.434], [5.829, 10.303, 7.943], [6.018, 7.808, 0.185], [5.264, 3.754, 5.219], [13.97, 0.036, 14.288], [10.753, 13.848, 11.587], [7.695, 7.244, 6.047], [7.458, 12.661, 9.789], [2.834, 9.567, 0.937], [8.768, 5.619, 2.502], [5.955, 12.163, 1.257], [6.04, 1.897, 9.901], [5.018, 13.706, 5.657], [2.438, 10.483, 6.073], [13.474, 7.679, 14.38], [13.268, 8.018, 6.542], [14.454, 8.111, 10.665], [10.467, 2.33, 0.169]]}}, "structure_relaxed_by_dft": {"cubic_cell_side_angstrom": 14.661, "positions_angstrom": {"Si": [[3.789, 2.925, 0.441], [0.169, 5.789, 9.848], [11.636, 1.059, 8.247], [9.576, 3.053, 11.106], [5.342, 12.765, 11.026], [4.644, 1.569, 2.135], [5.333, 7.764, 5.168], [4.119, 8.868, 6.856], [1.639, 3.688, 1.128], [0.091, 4.033, 5.362], [9.216, 8.175, 2.069], [3.565, 2.448, 4.074], [5.861, 4.102, 0.605], [4.356, 11.449, 14.503], [3.032, 0.372, 5.034], [8.139, 0.241, 9.242], [12.847, 4.531, 9.584], [10.433, 1.415, 6.268], [12.277, 7.094, 12.083], [9.173, 4.781, 9.588], [10.219, 1.046, 10.124], [6.811, 4.483, 13.131], [12.372, 4.778, 11.862], [1.689, 3.776, 3.542], [14.456, 2.698, 0.001], [7.512, 2.519, 12.006], [11.286, 14.658, 4.581], [6.314, 6.025, 1.855], [4.119, 14.017, 1.697], [12.594, 3.653, 4.521], [0.649, 2.631, 7.194], [0.464, 6.294, 6.18], [8.531, 7.887, 14.463], [10.387, 8.252, 11.215], [10.436, 4.157, 12.969], [8.769, 5.836, 13.234], [2.617, 5.91, 3.114], [12.572, 3.186, 1.316], [11.004, 11.305, 3.634], [5.277, 0.127, 12.285], [8.736, 6.598, 11.0], [1.72, 5.956, 8.121], [4.869, 5.983, 3.742], [4.269, 12.129, 7.263], [13.48, 2.453, 8.708], [13.488, 14.236, 12.09], [13.141, 13.805, 5.637], [8.102, 9.016, 4.068], [14.27, 3.612, 12.533], [13.382, 9.353, 8.883]], "Te": [[3.156, 7.81, 8.942], [5.098, 10.536, 12.273], [9.959, 13.507, 2.77], [9.561, 10.483, 5.506], [8.306, 0.167, 6.714], [1.934, 6.2, 0.694], [12.299, 13.326, 8.055], [0.443, 10.356, 14.357], [13.407, 11.647, 4.354], [7.536, 0.364, 13.373], [3.223, 13.661, 13.967], [3.498, 13.36, 9.376], [2.012, 13.708, 3.08], [13.071, 1.452, 3.24], [6.52, 7.599, 10.474], [3.676, 2.264, 12.633], [11.175, 5.908, 8.402], [9.401, 9.772, 13.004], [1.522, 5.065, 11.891], [11.425, 9.41, 1.965], [1.375, 0.215, 6.919], [2.702, 3.614, 8.281], [1.408, 7.741, 4.362], [10.998, 10.003, 9.467], [5.699, 9.822, 3.751], [7.547, 4.051, 7.93], [10.245, 3.773, 5.453], [12.655, 5.34, 2.631], [0.428, 11.161, 8.918], [7.041, 2.278, 2.019], [0.028, 1.559, 10.865], [0.124, 11.952, 11.827], [5.178, 5.324, 11.366], [5.946, 10.345, 7.866], [5.989, 7.879, 0.12], [5.236, 3.96, 5.227], [14.285, 0.156, 14.485], [10.981, 13.949, 11.797], [7.712, 7.255, 5.881], [7.677, 12.534, 10.015], [2.76, 10.046, 1.203], [8.804, 5.648, 2.423], [6.105, 12.451, 1.422], [6.093, 1.655, 10.015], [5.18, 13.887, 5.646], [2.605, 10.707, 5.974], [12.695, 7.011, 14.469], [13.294, 8.061, 6.649], [14.352, 8.08, 10.887], [10.542, 2.388, 0.102]]}}, "run_times": ["melt and quench on a learned NEP in LAMMPS, and an anneal on PET-MAD-S 1.6, 6 runs (100 atoms): 1,056 to 1,274 s each on 4 vCPUs (AMD EPYC).", "r²SCAN+rVV10 relaxation in VASP, 6 runs (100 atoms): 402 to 886 s each on 16 vCPUs (AMD EPYC, Intel Xeon).", "r²SCAN response to a field in VASP, 4 runs (100 atoms): 1,320 to 2,054 s each on 16 vCPUs (AMD EPYC, Intel Xeon).", "r²SCAN+rVV10 force constants in VASP, 4 runs (100 atoms): 389 to 677 s each on 16 vCPUs (AMD EPYC, Intel Xeon).", "r²SCAN+rVV10 elastic constants in VASP, 6 runs (100 atoms): 600 to 1,392 s each on 16 vCPUs (AMD EPYC, Intel Xeon).", "HSE06 levels in VASP, 4 runs (100 atoms): 135 to 201 s each on 16 vCPUs (AMD EPYC, Intel Xeon).", "r²SCAN optical spectrum in VASP, 4 runs (100 atoms): 423 to 1,010 s each on 16 vCPUs (AMD EPYC, Intel Xeon)."]}